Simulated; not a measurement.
{"material": "amorphous Al₂Ti₂O₇ on Si", "family": "amorphous insulators on silicon, germanium and other cubic channels", "design": {"channel": "Si", "host": "Ti", "guest": "Al", "share": 0.5, "nitrogen": 0}, "what": "band alignment of amorphous Al₂Ti₂O₇ and Si(001), as the mean of 10 stacks", "method": "A stack is periodic, with two abrupt interfaces on Si(001), and has no native oxide, interlayer, hydrogen or fixed charge. The insulator has just enough extra anions to take the electrons of the faces' cut bonds. The insulator was melted and quenched between the faces by the learned potential PET-MAD, with every mass set to 25 u, under restraints that keep the channel whole, its back bonds free of anions, the anions apart and the film unpolarised. Then r²SCAN relaxed it for up to about eight steps at one k-point, with the channel's inner planes held, and lined up the two sides by the potentials at their atoms. The insulator's edges are medians over 6 cells of the glass alone, which PET-MAD quenched and r²SCAN relaxed. They are from PBE0 with 1/ε∞ of exact exchange, in one snapshot of PET-MAD's zero-point and 300 K vibrations. The channel's edges are HSE06's at r²SCAN's lattice, with the valence edge raised as spin–orbit coupling raises r²SCAN's. The code is our DFT code, but for the channel's lattice and spin–orbit shift and the glass's ε∞, which are VASP's. The optical permittivity is from r²SCAN in VASP.", "check_against_measurements": {"summary": "This method failed its check, against internal photoemission from one group on 12 channels and photoemission from seven groups on silicon. Between channels, a change in the insulator's conduction edge over the channel's valence edge was 0.68 eV off (root mean square), where 0.5 was allowed and predicting no change gives 0.70. A change of insulator was 0.69 eV off for electrons, against 0.64, and 0.87 for holes, against 0.92. Without silica, both were about twice as far off as predicting no change. Against internal photoemission, the conduction edges of insulators other than silica lay 0.5 eV too low on silicon, on average, and 0.5 eV too high on germanium. Barriers for holes were 0.7 eV too high on average, and Al₂O₃'s and HfO₂'s on silicon 0.9 to 2.3 eV too high. Nine of the alloy channels weren't compared, SiGe among them. The channel's gap, which the barrier for electrons subtracts, is unchecked, as are the density, the permittivity and the bonds.", "properties": {}}, "caveats": ["The potential feels no long-range field, and it sets where the ions near the interface end up, and so the interface's dipole. Melting eight pairs again in r²SCAN moved their mean barriers by up to 0.7 eV, and the standard errors leave that out.", "A stack has a gap if r²SCAN gives it over 0.3 eV at its one k-point. The others are averaged in, and the mean is unsound if they are the majority.", "By our own rule, a cell is partly crystallised if its cations' strongest Bragg peak is over half a perfect crystal's. Glassy ones have 0.15 to 0.4 of it, and some lie between.", "The hybrid's gaps of these glasses can miss those of real films by about 2 eV either way. Silica's is 9.9 eV against a measured 8.9 (Afanas'ev and Stesmans, 2000)."], "against_photoemission": "This very pair wasn't compared. In the check's Al₂O₃ on Si, the insulator's conduction edge over the channel's valence edge is 1.37 eV below the median of 4 series of measurements (whose values span 0.6 eV), and the barrier for holes is 1.87 eV above the median of 6 series of measurements (whose values span 1.0 eV). In the check's Al₂Hf₂O₇ on Si, the insulator's conduction edge over the channel's valence edge is 0.76 eV below one group's measured value, and the barrier for holes is 1.77 eV above one group's measured value. In the check's AlLaO₃ on Si, the insulator's conduction edge over the channel's valence edge is within 0.1 eV of one group's measured value, and the barrier for holes is 0.36 eV above what follows from that group's gap of the insulator. In the check's TiO₂ on Si, the barrier for holes is 1.13 eV above one group's measured value. This design may miss by another amount.", "percent_of_stacks_with_a_gap": 10.0, "channel_gap_ev": 1.117, "values": {"electron_barrier_ev": null, "hole_barrier_ev": null, "insulator_gap_ev": 5.571, "density_g_cm3": 3.139, "optical_permittivity": 3.646}, "standard_errors_of_sampling": {"electron_barrier_ev": 0.066, "hole_barrier_ev": 0.079, "insulator_gap_ev": 0.058, "density_g_cm3": 0.051, "optical_permittivity": 0.073}, "standard_deviation_between_stacks_ev": 0.161, "with_the_glass_edges_from": {"r2scan": {"electron_barrier_ev": null, "hole_barrier_ev": null}, "hse06": {"electron_barrier_ev": null, "hole_barrier_ev": null}, "dielectric_dependent_pbe0_at_rest": {"electron_barrier_ev": null, "hole_barrier_ev": null}}, "partly_crystallised_but_counted_with_the_rest": {"stacks": "0 of 10", "cells_of_the_glass": "0 of 6"}, "definitions": "The barrier for holes is the channel's valence edge less the insulator's, and that for electrons is the insulator's conduction edge less the channel's. By our own rule, the glass's valence edge passes over one filled level for every 20 anions, which in oxides usually puts it 0.2 to 0.7 eV under the highest, and with nitrogen can put it further. Its conduction edge passes over up to as many empty levels that are spread over fewer than ten atoms.", "notes_on_the_results": {"why_null": "Most of this design's stacks have no gap, so charge can cross their interfaces and pin the line-up. The mean barriers are left null, as are those of each stack with no gap."}, "run_times": ["r²SCAN and HSE06 on the channel's crystal in our DFT code (8 atoms): 26 s on 16 vCPUs (Intel Xeon).", "melt, quench and vibrations of the glass with PET-MAD, 6 runs (110 atoms): 818 to 1,363 s each on 4 vCPUs (Intel Xeon).", "r²SCAN relaxation of the glass in our DFT code, 6 runs (110 atoms): 114 to 442 s each on 16 vCPUs (AMD EPYC, Intel Xeon).", "levels of the glass in our DFT code, once with HSE06 and twice with dielectric-dependent PBE0, 6 runs (110 atoms): 258 to 387 s each on 16 vCPUs (AMD EPYC, Intel Xeon).", "melt and quench of the insulator on the channel with PET-MAD, 10 runs (225 atoms): 564 to 2,998 s each on 16 vCPUs (AMD EPYC, Intel Xeon).", "r²SCAN relaxation of the stack in our DFT code, 10 runs (225 atoms): 128 to 226 s each on 16 vCPUs (AMD EPYC, Intel Xeon)."]}